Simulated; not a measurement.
{"formula": "InVO4", "space_group": "Cmcm", "property": "the paramagnet's gap, local moments and mass enhancement, from its d electrons' repulsion", "method": {"name": "DFT+DMFT, starting from the crystal as relaxed in r²SCAN", "program": "w2dynamics 1.1.5; Quantum ESPRESSO 7.5; TRIQS 4.0.2", "settings": {"double_counting": "following", "bands": "pbesol", "kelvin": 600, "anion_u": true}, "run_in": "PBEsol+DMFT at 600 K", "by_quantity": ["band gap: PBEsol+DMFT at 600 K, paramagnetic"], "in_general": "Dynamical mean-field theory solves open d shells' density–density repulsion by quantum Monte Carlo, without magnetic order, spin–orbit coupling or correlations between atoms. It starts from DFT, with a fixed U lowering anions' p levels. U is from linear response (±0.5 eV), and J 70% of the atom's. Gaps are mostly within 1 eV of measurement (Fe₂O₃'s is nearly doubled), γ within about threefold. Some Mott insulators stay metallic. This calculation starts from PBEsol's bands. In our tests its gaps on r²SCAN's and PBEsol's bands differed by up to about 0.8 eV, either way. On r²SCAN's its γ was lower in 9 of 10 metals, typically by 15%, and so further below measurement in 8. On r²SCAN's bands over a third of the high-spin oxides of Mn, Fe and Co didn't settle, and so got no values. On PBEsol's, the fluoride MnF₂'s gap is 2 to 4 eV too narrow. Quantum ESPRESSO gives the bands and U. TRIQS gives the orbitals and lattice sums, and w2dynamics the Monte Carlo, which TRIQS repeats. Our own scripts run the loop, fit the self-energy, and derive gaps, masses and γ.", "caveats": ["A broad band may give none, though it holds many states. The gap is found from a self-energy that is continued from imaginary frequencies, so gaps that differ by under about 0.4 eV may differ only by noise.", "Hund's coupling, the double counting and the use of a U on anions were chosen here to suit measured gaps, masses and heat capacities, perhaps including this crystal's."]}, "notes": ["DFT+DMFT of the paramagnet at 600 K, by w2dynamics and TRIQS on Quantum ESPRESSO's PBEsol bands without spin. The p levels are lowered by a fixed U, from linear response in other compounds: 8 eV on O. The d shells have U from linear response and J at 70% of the free atom's: 5.4 and 0.64 eV for V."], "values": {"paramagnet's_state_by_DMFT_(insulator_semimetal_bad_metal_damped_metal_or_Fermi_liquid)": "insulator", "paramagnet's_gap_by_DMFT_in_eV": 3.9, "magnetic_ions'_share_of_the_states_at_the_poorer_edge_of_the_gap_by_DMFT_taken_as_0_if_there_is_no_gap_or_a_wide_band_sets_it_in_%": 0, "mass_enhancement_by_DMFT": null, "electronic_heat_capacity_coefficient_γ_by_DMFT_per_formula_unit_in_mJ/(mol_K²)": null, "paramagnet's_largest_lasting_local_moment_along_one_axis_by_DMFT_in_μB": 0, "largest_instantaneous_local_moment_along_one_axis_by_DMFT_in_μB": 1.48}, "structure": {"cell": {"a": 5.745, "b": 8.523, "c": 6.645}, "sites": [["In", "4a", 0, 0, 0], ["V", "4c", 0, 0.3599, 0.25], ["O", "8f", 0, 0.248, 0.0458], ["O", "8g", 0.2431, 0.9752, 0.25]], "relaxed_in": "r²SCAN", "starting_structure": "a measured one from the Crystallography Open Database"}, "notes_on_the_results": {"notes": ["The paramagnet is an insulator, with a gap of 3.9 eV, where the bands have a gap of 3.8 eV. In their nearest 0.5 eV, the main bodies of states are 2% V d on the filled side and 73% V d on the empty one. They begin 0.2 eV further apart than the gap's edges, so the few states that set it may be of another kind.", "V's d shell holds 2.62 electrons with its share of the bonds (2.83 in the bands), and that number fluctuates by ±1.02. Electrons in each orbital, lowest level first (x lies along a, and z at right angles to a and b): e 0.47; e (dxz) 0.49; t₂ (dxy) 0.53; t₂ 0.55; t₂ (dyz) 0.58.", "V's moment is 1.48 μB at any instant, as a root mean square along one axis, and 0.00 μB of that lasts rather than being screened. Its d states peak at about −3.7, +2.2 and +3.8 eV from the middle of the gap. Peaks that lie over 1 eV away are rough, and may merge. A broad band may give none, though it holds many states. The gap is found from a self-energy that is continued from imaginary frequencies, so gaps that differ by under about 0.4 eV may differ only by noise."], "on_the_method": {"caveats": ["In their nearest 0.5 eV, the main bodies of states are 2% V d on the filled side and 73% V d on the empty one. They begin 0.2 eV further apart than the gap's edges, so the few states that set it may be of another kind."]}}, "run_times": {"this_calculation": ["Quantum ESPRESSO, DFPT@PBEsol linear-response Hubbard U with its ground state (12 atoms, 1 perturbed atom, coarse k- and q-meshes): 3.3 min on 16 vCPUs (Intel Xeon)."]}}